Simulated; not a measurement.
{"formula": "La6Au5Zn", "space_group": "Immm", "property": "orbital make-up of the electronic states", "method": {"name": "r²SCAN, with Löwdin's projections of the states", "program": "our DFT code", "known_error": "In our tests on 61 crystals, our DFT code and VASP agreed within 0.05 eV on a centre and 1 point on a share nine times in ten, but another choice of orbitals often changes a share by 10 to 60% of itself, and typically moves a centre by 0.1 eV, or by 0.3 for an early metal's d and 0.7 for a metal's p."}, "notes": ["Our DFT code projects the states on free atoms' orbitals, made orthogonal by Löwdin's method, and our own script averages over energy, so counts and shares are approximate.", "A shell's centre is the mean energy of the middle 80% of its filled states, over all its element's atoms, and its marks are the means around their 10% and 90% points. Its count includes its share of the bonds, so a formally empty shell has one too.", "In our tests against measurement (in arXiv:1505.05245 and arXiv:2007.11150), r²SCAN put the d states of Zn and Cd 1.6 to 3.2 eV too high.", "Energies are from the Fermi level, and states are counted down to −12 eV, or −17 for La 5d and Zn 3d. A shell may have gaps between its marks, so its centre is a mean and needn't be a level. Weight in a distant band can pull a mark far out, and the centre too.", "Densities of states are of both spins, and are converged to about 5%, except beside narrow peaks and in dips. Those at the Fermi level are averaged over about 0.1 eV, so beside a steep edge they take in its tail.", "The rest of the states lies in shells that aren't named, such as most elements' outer s, or in no orbital, as between the atoms. Most metals' empty p shells aren't projected on, so their neighbours' counts and shares take in part of that weight.", "The d shell of La is wide enough to take in part of the neighbours' states, so its weight in the filled states and at the Fermi level can be too high.", "The f shell of La is empty in the free atom, so its count is mixed in from other states, and its weight in the filled states and at the Fermi level depends much on the projection.", "These states are calculated without spin–orbit coupling, which would split Au 5d."], "values": {"filled_shells": {"La 5d": {"electrons_per_atom": 2.3, "centre_eV": -2.26, "lower_mark_eV": -5.3, "upper_mark_eV": -0.3}, "La 4f": {"electrons_per_atom": 0.2, "centre_eV": -1.9, "lower_mark_eV": -5.0, "upper_mark_eV": -0.1}, "Au 5d": {"electrons_per_atom": 9.5, "centre_eV": -4.88, "lower_mark_eV": -5.3, "upper_mark_eV": -4.2}, "Zn 3d": {"electrons_per_atom": 9.9, "centre_eV": -7.22, "lower_mark_eV": -7.3, "upper_mark_eV": -7.2}}, "states_at_the_fermi_level_per_eV_per_atom": 0.69, "mean_states_per_eV_per_atom_in_ranges_from_the_fermi_level": {"−1.5 to 0 eV": 0.65, "−0.3 to 0 eV": 0.68, "0 to 0.3 eV": 0.85, "0 to 1.5 eV": 1.33}, "shares_at_the_fermi_level_percent": {"La 5d": 65, "La 4f": 9, "Au 5d": 5, "the rest": 21}, "states_at_the_fermi_level_per_eV_per_atom_of_its_element": {"La 5d": 0.9, "La 4f": 0.12, "Au 5d": 0.083, "Zn 3d": 0.01}}, "structure": {"cell": {"a": 5.302, "b": 7.55, "c": 16.093}, "sites": [["La", "4g", 0, 0.2445, 0], ["La", "8l", 0, 0.2507, 0.3315], ["Au", "2b", 0, 0.5, 0.5], ["Au", "4i", 0, 0, 0.1685], ["Au", "4j", 0.5, 0, 0.3478], ["Zn", "2c", 0.5, 0.5, 0]], "relaxed_in": "r²SCAN", "starting_structure": "a calculated one from the Alexandria database"}, "ground_state": {"method": "r²SCAN", "program": "our DFT code", "energy_above_hull_meV_per_atom": 51, "magnetic_order": "none"}, "notes_on_the_results": {"notes": ["Within 1.5 eV of the Fermi level the density of states, per eV and atom and averaged over about 0.1 eV, is highest (2.76) at the upper end of that range. Within 1.5 eV of the Fermi level it is lowest (0.29) at the lower end of that range."]}, "run_times": {"this_property": ["Our DFT code, r²SCAN single point with density of states (12 atoms, 7×7×7 k-mesh, 13×13×13 k-mesh for the density of states): 88 s on 16 vCPUs (AMD EPYC)."]}}